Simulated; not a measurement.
{"formula": "Y3RhZn2", "space_group": "Cmmm", "property": "orbital make-up of the electronic states", "method": {"name": "r²SCAN, with Löwdin's projections of the states", "program": "our DFT code", "known_error": "In our tests on 61 crystals, our DFT code and VASP agreed within 0.05 eV on a centre and 1 point on a share nine times in ten, but another choice of orbitals often changes a share by 10 to 60% of itself, and typically moves a centre by 0.1 eV, or by 0.3 for an early metal's d and 0.7 for a metal's p."}, "notes": ["Our DFT code projects the states on free atoms' orbitals, made orthogonal by Löwdin's method, and our own script averages over energy, so counts and shares are approximate.", "A shell's centre is the mean energy of the middle 80% of its filled states, over all its element's atoms, and its marks are the means around their 10% and 90% points. Its count includes its share of the bonds, so a formally empty shell has one too.", "In our tests against measurement (in arXiv:1505.05245 and arXiv:2007.11150), r²SCAN put the d states of Zn and Cd 1.6 to 3.2 eV too high.", "Energies are from the Fermi level, and states are counted down to −12 eV, or −17 for Y 4d and Zn 3d. A shell may have gaps between its marks, so its centre is a mean and needn't be a level. Weight in a distant band can pull a mark far out, and the centre too.", "Densities of states are of both spins, and are converged to about 5%, except beside narrow peaks and in dips. Those at the Fermi level are averaged over about 0.1 eV, so beside a steep edge they take in its tail.", "The rest of the states lies in shells that aren't named, such as most elements' outer s, or in no orbital, as between the atoms. Most metals' empty p shells aren't projected on, so their neighbours' counts and shares take in part of that weight.", "The d shell of Y is wide enough to take in part of the neighbours' states, so its weight in the filled states and at the Fermi level can be too high."], "caution": "The crystal's structure or ground state is in some doubt; see the notes after the results.", "values": {"filled_shells": {"Y 4d": {"electrons_per_atom": 2.3, "centre_eV": -1.94, "lower_mark_eV": -4.4, "upper_mark_eV": -0.3}, "Rh 4d": {"electrons_per_atom": 8.4, "centre_eV": -2.41, "lower_mark_eV": -3.1, "upper_mark_eV": -1.5}, "Zn 3d": {"electrons_per_atom": 9.9, "centre_eV": -7.27, "lower_mark_eV": -7.4, "upper_mark_eV": -7.1}}, "states_at_the_fermi_level_per_eV_per_atom": 0.55, "mean_states_per_eV_per_atom_in_ranges_from_the_fermi_level": {"−1.5 to 0 eV": 0.62, "−0.3 to 0 eV": 0.57, "0 to 0.3 eV": 0.55, "0 to 1.5 eV": 0.67}, "shares_at_the_fermi_level_percent": {"Y 4d": 60, "Rh 4d": 10, "Zn 3d": 1, "the rest": 30}, "states_at_the_fermi_level_per_eV_per_atom_of_its_element": {"Y 4d": 0.66, "Rh 4d": 0.33, "Zn 3d": 0.012}}, "structure": {"cell": {"a": 4.957, "b": 14.875, "c": 7.045}, "sites": [["Y", "4k", 0, 0, 0.2437], ["Y", "8n", 0, 0.3303, 0.2397], ["Rh", "4i", 0, 0.164, 0], ["Zn", "2b", 0.5, 0, 0], ["Zn", "2c", 0.5, 0, 0.5], ["Zn", "4j", 0, 0.1662, 0.5]], "relaxed_in": "r²SCAN", "starting_structure": "a guess, made by putting other elements into another crystal's structure, and relaxing or resizing it with learned potentials"}, "ground_state": {"method": "r²SCAN", "program": "our DFT code", "energy_above_hull_meV_per_atom": 7, "magnetic_order": "none"}, "notes_on_the_results": {"notes": ["Within 1.5 eV of the Fermi level the density of states, per eV and atom and averaged over about 0.1 eV, is highest (1.04) at +1.35 eV. Within 1.5 eV of the Fermi level it is lowest (0.53) at the lower end of that range.", "The remaining notes are on the crystal's structure and ground state.", "Learned potentials relaxed some other structures of this formula and put them higher, and DFT didn't calculate them, so one may still be lower."]}, "run_times": {"this_property": ["Our DFT code, r²SCAN single point with density of states (12 atoms, 320 k-points, 1,960-point k-mesh for the density of states): 47 s on 16 vCPUs (AMD EPYC)."]}}